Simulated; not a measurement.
{"formula": "DyPdGa2", "space_group": "Cmcm", "property": "orbital make-up of the electronic states", "method": {"name": "r²SCAN, with Löwdin's projections of the states", "program": "our DFT code", "known_error": "In our tests on 61 crystals, our DFT code and VASP agreed within 0.05 eV on a centre and 1 point on a share nine times in ten, but another choice of orbitals often changes a share by 10 to 60% of itself, and typically moves a centre by 0.1 eV, or by 0.3 for an early metal's d and 0.7 for a metal's p."}, "notes": ["Our DFT code projects the states on free atoms' orbitals, made orthogonal by Löwdin's method, and our own script averages over energy, so counts and shares are approximate.", "A shell's centre is the mean energy of the middle 80% of its filled states, over all its element's atoms, and its marks are the means around their 10% and 90% points. Its count includes its share of the bonds, so a formally empty shell has one too.", "Energies are from the Fermi level, and states are counted down to −12 eV, or −17 for Dy 5d, Ga 4s and Ga 4p. A shell may have gaps between its marks, so its centre is a mean and needn't be a level. Weight in a distant band can pull a mark far out, and the centre too.", "Densities of states are of both spins, and are converged to about 5%, except beside narrow peaks and in dips. Those at the Fermi level are averaged over about 0.1 eV, so beside a steep edge they take in its tail.", "The rest of the states lies in shells that aren't named, such as most elements' outer s, or in no orbital, as between the atoms. Most metals' empty p shells aren't projected on, so their neighbours' counts and shares take in part of that weight.", "The d shell of Dy is wide enough to take in part of the neighbours' states, so its weight in the filled states and at the Fermi level can be too high.", "The remaining notes are on the crystal's structure and ground state.", "Dy is calculated as trivalent, with its 4f electrons held in the core, so their moment and levels are left out. Its PAW file is pslibrary's, regenerated with an added f projector that was set by agreement with VASP."], "values": {"filled_shells": {"Dy 5d": {"electrons_per_atom": 2.1, "centre_eV": -2.56, "lower_mark_eV": -6.9, "upper_mark_eV": -0.3}, "Pd 4d": {"electrons_per_atom": 9.2, "centre_eV": -3.52, "lower_mark_eV": -4.8, "upper_mark_eV": -2.1}, "Ga 4s": {"electrons_per_atom": 1.1, "centre_eV": -6.7, "lower_mark_eV": -9.0, "upper_mark_eV": -2.0}, "Ga 4p": {"electrons_per_atom": 2.2, "centre_eV": -2.87, "lower_mark_eV": -7.0, "upper_mark_eV": -0.5}}, "states_at_the_fermi_level_per_eV_per_atom": 0.38, "mean_states_per_eV_per_atom_in_ranges_from_the_fermi_level": {"−1.5 to 0 eV": 0.55, "−0.3 to 0 eV": 0.48, "0 to 0.3 eV": 0.31, "0 to 1.5 eV": 0.32}, "shares_at_the_fermi_level_percent": {"Dy 5d": 42, "Ga 4p": 37, "Pd 4d": 11, "Ga 4s": 4, "the rest": 6}, "states_at_the_fermi_level_per_eV_per_atom_of_its_element": {"Dy 5d": 0.65, "Pd 4d": 0.18, "Ga 4s": 0.029, "Ga 4p": 0.28}}, "structure": {"cell": {"a": 4.407, "b": 10.066, "c": 6.561}, "sites": [["Dy", "4c", 0, 0.0895, 0.25], ["Pd", "4c", 0, 0.7996, 0.25], ["Ga", "8f", 0, 0.3731, 0.0545]], "relaxed_in": "r²SCAN", "starting_structure": "a calculated one from the Materials Project"}, "ground_state": {"method": "r²SCAN", "program": "our DFT code", "energy_above_hull_meV_per_atom": 0, "magnetic_order_without_4f_moments": "none"}, "notes_on_the_results": {"notes": ["Within 1.5 eV of the Fermi level the density of states, per eV and atom and averaged over about 0.1 eV, is highest (0.69) at −1.30 eV. It stays above half of that from −1.58 to +0.08 eV, which reaches beyond those 1.5 eV. Within 1.5 eV of the Fermi level it is lowest (0.18) at +0.65 eV."]}, "run_times": {"this_property": ["Our DFT code, r²SCAN single point with density of states (8 atoms, 486 k-points, 2,560-point k-mesh for the density of states): 28 s on 16 vCPUs (AMD EPYC)."]}}